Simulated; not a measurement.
{"formula": "SrLa2P", "space_group": "R-3m", "property": "electric field gradients and quadrupole couplings", "method": {"name": "r²SCAN+rVV10", "program": "dft", "known_error": "These runs use the DFT code's usual PAW data, as the ground state did."}, "notes": ["The gradients are for atoms at rest. Vzz is the tensor's principal value of largest size. A coupling is the size of eQVzz/h, for the isotope's tabulated quadrupole moment Q (Stone, IAEA, INDC(NDS)-0833, 2021).", "The gradients are those of the magnetic state, whose order, uneven filling of the orbitals or slight distortion can give a site a gradient or an asymmetry that the structure's symmetry forbids. Where it makes a site's atoms differ, the largest is given. An NQR line leaves out the hyperfine field of that order, which would split it."], "caution": "Some of these results are doubtful; see the notes after them.", "values": {"sites": {"Sr": {"Vzz_1e21_V_per_m2": -3.26, "asymmetry": 0.0, "isotope": "87Sr", "quadrupole_coupling_size_MHz": 24.0, "highest_NQR_line_MHz": 4.01}, "La": {"Vzz_1e21_V_per_m2": 0.32, "asymmetry": 0.0, "Vzz_axis": "along c", "isotope": "139La", "quadrupole_coupling_size_MHz": 1.62, "highest_NQR_line_MHz": 0.346}, "P": {"Vzz_1e21_V_per_m2": 0.44, "asymmetry": 0.0}}}, "structure": {"cell": {"a": 4.168, "c": 31.509}, "sites": [["Sr", "3a", 0, 0, 0], ["La", "6c", 0, 0, 0.2192], ["P", "3b", 0, 0, 0.5]], "relaxed_in": "r²SCAN+rVV10", "starting_structure": "a calculated one from the Alexandria database"}, "ground_state": {"method": "r²SCAN+rVV10", "program": "dft", "energy_above_hull_meV_per_atom": 70, "magnetic_order": "antiferromagnetic"}, "notes_on_the_results": {"notes": ["At Sr and P, a coarser mesh of k-points may change the gradient by up to a quarter, or by 0.04 × 10²¹ V/m² where it is small.", "The remaining notes are on the crystal's structure and ground state.", "Only some starts reach its moments, and DFT often gives such a metal moments that the real one lacks, so this one's may not be real."]}, "run_times": {"this_property": ["r²SCAN+rVV10 single point with electric field gradients (4 atoms, 7,744 k-points, spin-polarised): 10 min on 16 vCPUs (Intel Xeon).", "r²SCAN+rVV10 single point with electric field gradients on a coarser k-mesh as a check (4 atoms, 2,646 k-points, spin-polarised): 7.3 min on 4 vCPUs (Intel Xeon).", "Together these used 3.2 vCPU-hours."]}}